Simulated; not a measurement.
{"formula": "K3MgIr2O9", "space_group": "P6_3/mmc", "property": "band gap", "method": {"name": "HSE06, without phonons or spin–orbit coupling", "program": "dft", "known_error": "In our one test on a magnet of a 4d or 5d metal HSE06's gap was about 2 eV wider than the measured one, and in 44 magnetic insulators of 3d metals it missed by 0.7 eV on average."}, "notes": ["Whether the gap is direct is judged in the zone of the magnetic cell, which is twice as large as the crystal's primitive cell and folds its bands.", "HSE06 with spin–orbit coupling isn't set up here for magnets.", "Spin–orbit coupling, which is left out, may change this gap.", "An atomic sphere holds only a third to three quarters of a 4d or 5d ion's spin.", "The remaining notes are on the crystal's structure and ground state.", "Without a U, r²SCAN can turn an insulating oxide or halide with moments into a metal.", "The magnetic orders were compared without spin–orbit coupling, which is strong on Ir, and can change which is lowest.", "r²SCAN can give a metal moments that are too large, or that the real one lacks, and can choose the wrong order."], "caution": "Some of these results are doubtful; see the notes after them.", "structure": {"cell": {"a": 5.762, "c": 13.845}, "sites": [["K", "2b", 0, 0, 0.25], ["K", "4f", "1/3", "2/3", 0.1004], ["Mg", "2a", 0, 0, 0], ["Ir", "4f", "1/3", "2/3", 0.6483], ["O", "6h", 0.5251, 0.0502, 0.25], ["O", "12k", 0.1736, 0.3472, 0.5812]], "relaxed_in": "r²SCAN", "starting_structure": "a guess, made by putting other elements into another crystal's structure, and relaxing or resizing it with learned potentials"}, "values": {"band_gap_eV": 0.54, "gap_type": "indirect", "least_direct_gap_eV": 0.8, "band_gap_with_spin_orbit_eV": null, "sizes_of_the_largest_moments_within_atomic_spheres_μB": {"Ir": 0.86, "O": 0.39}}, "ground_state": {"method": "r²SCAN", "program": "dft", "energy_above_hull_meV_per_atom": 0, "band_gap_eV": 0.0, "band_gap_with_spin_orbit_eV": 0.0, "magnetic_order": "antiferromagnetic", "kind_of_order_is_decided_in_this_method": false}, "notes_on_the_results": {"notes": ["HSE06 can hold up moments and open a false gap in a compound of a 4d or 5d metal that is really a metal, as many ruthenates and molybdates are.", "The structure was relaxed as a metal's, since r²SCAN leaves it no gap.", "The remaining notes are on the crystal's structure and ground state.", "The magnetic order is undecided, since the states that were compared may fill their orbitals differently.", "In its magnetic order, a distortion strains the crystal by up to 0.5% and shifts atoms by up to 0.07 Å, which is averaged out in the structure that is given.", "Spin–orbit coupling takes the ground state's density of states at the Fermi level from 0.19 to 0.24 per eV per atom."]}, "run_times": {"this_property": ["HSE06 single point with band energies, 3 runs (60 atoms, 8 k-points, spin-polarised): from 2.0 min (bands at 4 k-points) to 2.5 min (bands at 6 k-points) on 32 vCPUs (Intel Xeon), summing to 7.0 min.", "PBEsol+U single point, 6 runs (60 atoms, 4 k-points, spin-polarised): 28 to 36 s each on 4 vCPUs (Intel Xeon), summing to 3.2 min.", "PBEsol+U search for the lowest filling of the orbitals (60 atoms, 4 k-points, spin-polarised, light settings): 2.8 min on 16 vCPUs (Intel Xeon).", "Together these used 4.7 vCPU-hours."]}}